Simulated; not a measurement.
{"film": "amorphous In–W oxide (In:W = 14:1)", "atoms_in_a_cell": {"In": 56, "W": 4, "O": 96}, "method": "Plane-wave PAW calculations in our DFT code, on periodic amorphous cells of 52 to 72 metal atoms, which a learned potential quenched and r²SCAN relaxed. The other methods are single points there, and the nuclei are at rest. DD-PBE0 has 1/ε∞ of exact exchange, and HISS is a double range-separated hybrid. DD-RSH-CAM has Thomas and Fermi's range here, counting any filled outer d shells, which isn't fitted to ε(q) as the published method's is. In the gaps that share is 0.24 and that range 1.27 Å⁻¹, while for ε∞ DD-PBE0's share is 1.11 over r²SCAN's ε∞ of the cell. The structures are from the one k-point (¼, ¼, ¼), and the levels and masses from a 2×2×2 mesh that includes Γ. Permittivities are by perturbation theory, with the field on a shifted 2×2×2 mesh in r²SCAN, and at that one k-point in DD-PBE0, which lowered a hybrid's ε∞ by 1% in a cell of InGaZnO₄. The middle of the smooth cutoff is at 540 eV, or 510 in the hybrids and 570 in TASK, and the ageing's trials were at 330.", "film's_making": "The film is modelled by 6 cubic and periodic cells of 156 atoms, with no surface and no hydrogen of their own. They're fully oxidised (In at +3, W at +6), so no cation dopes them, and they have no carriers. A learned potential cooled each from a melt, at 30 K/ps from 1,900 to 700 K, at no pressure. Its cations began mixed at random, and cells so small can't show whether they would separate. 1 more of this film's cells was dropped for beginning to crystallise. r²SCAN relaxed the cells to zero pressure, though a cube keeps a shear stress, mostly of 1 to 2 GPa, and aged them: it put a vacancy (neutral, and +2) or a proton at each O, or a hydride beside each metal atom, relaxed, undid that and relaxed again, and kept forms that were over 0.04 eV lower with no O–O or metal–metal bond. A wider search can still find lower ones. A sputtered or ALD film isn't made so, and its structure may differ.", "definitions": "The gap is from the highest filled level to the lowest empty one. The former is a localised tail state, so it isn't a Tauc gap. An edge's zero is the electrostatic potential within 0.5 Å of the O nuclei, less the free atom's, as a mean. It depends on the PAW datasets, so only changes between films in one method mean anything. Those aren't band offsets, since the zero moves with O's neighbours, as a core level does. The mass is the mean of three at the conduction band's minimum, with no carriers. The ions' part is harmonic and at fixed strain, and one soft mode can raise it greatly, so a film's is its cells' median. A metal atom is bonded to each O within 2.65 Å for In and 2.55 Å for W. The number of atoms that a state is spread over is the inverse of the sum of their shares' squares. Bragg strength is the mean of the three largest |⟨exp(ik·r)⟩|², and crystal-like atoms are counted by Steinhardt's q₆, each for the more ordered of the cations and the anions. A cell that passed 0.35 or 25% was dropped.", "known_errors": "The following tests are of the same methods in amorphous In–Ga–Zn oxides, and not in this film. In one cell of InGaZnO₄, Γ alone gave gaps within 0.05 eV (1.1%) of this mesh's in r²SCAN, TASK, HSE06, PBE0, DD-RSH-CAM and G₀W₀, and finer meshes raised r²SCAN's ε∞ by 0.4%. G₀W₀'s gap there, at Γ, was 21% wider from HSE06 than from r²SCAN. Before any ageing, eight cells of InGaZnO₄ that were three times as large had mean gaps at Γ 11 ± 4% narrower in r²SCAN and 7 ± 2% in HSE06 than eight of 168 atoms (with standard errors). So the gap isn't converged in size, probably since a larger cell holds a deeper tail state. In r²SCAN those cells were 1.3 ± 0.8% denser, and their mean bonds 0.1 to 0.2% longer. For ten cells drawn at random across the films, r²SCAN in VASP (at 600 eV, with its own PAW datasets) gave gaps at Γ 1.2 to 2.7% narrower than our DFT code's, and pressures of 0.8 to 1.1 GPa, which our DFT code's stiffnesses turn into 0.8 to 1.2% more volume. With harder datasets, at 750 eV and Γ alone, one of them had −0.6 GPa.", "lab_check": "Measured amorphous oxides with Sn, Si or Mg were compared with the nearest of our films, or with a mean of two. Films with W, Al, Hf or any other added cation weren't checked, nor were any masses, edges or permittivities. Four densities, of In–Si and In–Sn oxides, were 7.2% off in r²SCAN (root mean square), and their changes by 60% of the measured ones, which misses our bars of 5 and 50%. In–Si's three were 5 to 9% too high and In–Sn's 4% too low, but they were measured in different ways. With no bar set, ours were 16 and 21% denser than an ALD Sn–Zn oxide and SnO₂ from solution. The peaks of nine In–O, Sn–O and Zn–O bond lengths were 0.8% off (root mean square), within our bar of 2%. Against six measured gaps of oxides with Sn or Mg, HSE06's were 17 to 45% too narrow (31% on average), which misses our bar of 15%, r²SCAN's 63% and TASK's 36%, while DD-RSH-CAM's were on average 18% too wide. HISS's and DD-PBE0's were 12 and 15% off, either way (root mean squares). No method gave the changes from film to film better than guessing none, though the papers' ways of reading a gap differ by about as much as their films do. A measured gap is an extrapolated onset, which leaves out the tail states that set these.", "cell": 4, "structure_in_r²SCAN": {"cube's_side_Å": 12.7012, "positions_Å": ["In 6.006 12.319 7.750", "In 2.002 4.495 1.469", "In 7.754 12.331 10.183", "In 8.793 2.782 1.865", "In 7.034 9.518 12.630", "In 4.659 12.295 4.314", "In 10.842 6.928 4.475", "In 10.794 1.030 4.432", "In 1.284 12.269 10.966", "In 2.074 7.431 7.499", "In 4.572 1.027 10.376", "In 11.443 5.418 1.409", "In 12.172 1.829 1.295", "In 2.812 1.047 7.350", "In 3.665 6.416 4.017", "In 4.155 8.243 10.009", "In 10.630 4.127 10.984", "In 3.078 1.265 0.888", "In 11.012 10.328 4.498", "In 9.468 2.030 8.000", "In 7.979 7.521 5.568", "In 7.302 1.531 4.623", "In 10.848 0.939 11.280", "In 8.380 6.386 2.162", "In 2.699 10.710 7.738", "In 3.829 10.814 1.238", "In 1.444 2.799 10.978", "In 1.263 8.561 12.344", "In 9.131 4.003 5.610", "In 7.636 2.789 11.339", "In 10.717 7.256 10.750", "In 11.976 5.227 7.751", "In 8.132 11.047 5.872", "In 0.258 9.242 9.460", "In 2.590 4.324 7.164", "In 7.500 8.949 8.909", "In 4.698 4.709 10.224", "In 10.692 8.386 7.310", "In 6.543 4.720 4.513", "In 7.215 6.434 11.511", "In 4.251 7.353 0.402", "In 0.359 11.350 1.540", "In 12.663 2.038 8.294", "In 8.498 5.737 8.836", "In 10.414 9.105 1.283", "In 5.194 6.220 7.613", "In 1.236 0.190 4.343", "In 1.638 9.585 4.770", "In 4.979 9.173 6.134", "In 6.269 0.346 0.816", "In 5.449 4.337 1.248", "In 0.631 7.624 2.615", "In 8.978 11.882 2.296", "In 9.908 10.245 10.930", "In 1.531 5.868 10.450", "In 6.244 2.873 7.931", "W 0.045 4.000 4.306", "W 3.544 2.831 3.967", "W 6.234 9.133 3.325", "W 12.155 11.830 7.196", "O 8.524 7.470 10.233", "O 0.019 2.183 4.576", "O 10.459 7.305 2.323", "O 7.109 3.136 0.666", "O 9.844 12.144 10.292", "O 12.234 12.653 12.586", "O 0.221 7.491 10.724", "O 2.479 9.037 9.015", "O 7.812 10.154 10.644", "O 3.830 3.176 1.868", "O 10.877 8.897 12.036", "O 10.994 4.093 4.695", "O 2.285 7.863 3.740", "O 0.916 10.259 11.167", "O 6.530 12.510 5.525", "O 10.848 10.566 6.768", "O 3.338 6.154 6.264", "O 1.968 4.212 3.626", "O 4.625 10.998 7.026", "O 7.694 10.880 7.887", "O 2.985 9.014 0.855", "O 0.040 4.225 10.478", "O 2.658 1.154 11.188", "O 5.733 12.104 9.857", "O 8.456 3.978 7.663", "O 1.944 2.726 8.415", "O 9.368 11.839 4.464", "O 0.119 8.214 7.636", "O 10.729 2.593 12.625", "O 9.823 8.685 5.260", "O 12.463 5.917 3.630", "O 2.987 12.640 5.509", "O 0.082 9.187 1.286", "O 5.864 2.866 10.137", "O 0.008 1.262 10.234", "O 9.542 4.709 1.798", "O 7.596 1.106 8.396", "O 7.185 10.601 2.927", "O 3.623 6.453 9.102", "O 2.905 8.985 6.320", "O 8.408 4.686 10.939", "O 2.982 2.735 5.702", "O 4.477 12.555 2.208", "O 12.439 3.720 2.306", "O 3.675 5.906 1.806", "O 5.708 11.080 0.238", "O 5.587 8.652 1.713", "O 10.184 1.294 2.447", "O 6.606 6.036 6.141", "O 1.693 11.032 3.316", "O 8.026 3.292 3.778", "O 6.964 9.392 5.444", "O 0.025 0.383 2.629", "O 2.486 1.567 3.177", "O 5.533 8.384 8.175", "O 4.865 1.399 12.476", "O 11.227 3.290 7.640", "O 1.410 2.657 0.469", "O 12.584 11.301 8.854", "O 10.766 9.008 9.358", "O 12.400 8.747 4.289", "O 6.526 5.500 2.572", "O 7.550 0.741 2.447", "O 10.892 6.416 6.500", "O 4.750 1.310 8.058", "O 4.489 4.485 4.165", "O 0.946 10.790 6.495", "O 2.581 12.315 9.010", "O 6.625 3.074 5.916", "O 4.570 4.202 8.032", "O 8.870 5.872 4.564", "O 2.850 4.367 11.132", "O 10.590 5.675 9.308", "O 9.681 2.363 10.118", "O 0.719 0.637 6.935", "O 5.050 1.817 4.058", "O 6.400 5.835 9.400", "O 1.236 5.638 8.320", "O 12.009 12.162 5.102", "O 5.409 5.506 12.186", "O 10.836 5.793 12.191", "O 2.810 7.326 11.511", "O 0.765 6.205 1.014", "O 8.591 7.681 7.603", "O 2.198 12.005 0.494", "O 4.784 10.232 4.059", "O 7.766 0.777 11.941", "O 5.597 8.222 11.523", "O 10.866 10.792 2.441", "O 7.939 7.576 0.431", "O 9.324 1.829 5.731", "O 10.985 0.483 7.692", "O 5.221 7.783 4.446", "O 8.862 10.509 0.608", "O 7.702 8.009 3.390", "O 0.693 4.515 5.949"], "greatest_shear_stress_from_being_held_cubic_GPa": 1.8}, "network_in_r²SCAN": {"percent_of_atoms_by_their_number_of_bonds": {"In": {"4": 4, "5": 38, "6": 57, "7": 2}, "W": {"6": 100}, "O": {"2": 3, "3": 46, "4": 49, "5": 2}}, "bonds'_quartiles_Å": {"In–O": [2.106, 2.165, 2.245], "W–O": [1.828, 1.892, 2.045]}, "percent_of_linked_polyhedra_that_share": {"a corner": 70, "an edge": 29, "a face": 1}, "radius_of_a_cell's_widest_void_to_the_nuclei_Å": 2.7, "Bragg_strength": 0.25, "percent_of_crystal-like_atoms": 12, "mean_Bader_charges_e": {"In": 1.94, "W": 3.12, "O": -1.26}}, "edge_states_in_HSE06": {"highest_filled": {"atoms_that_it_is_spread_over": 5, "percent_on": {"In": 5, "W": 0, "O": 95}}, "lowest_empty": {"atoms_that_it_is_spread_over": 138, "percent_on": {"In": 46, "W": 1, "O": 54}}}, "warnings_on_these_values": ["permittivities: soft_polar_mode", "DD-PBE0's ε∞: coarse_field_mesh"], "values": {"gap, in eV": {"r²SCAN": 1.31, "TASK": 2.21, "HSE06": 2.3, "HISS": 3.25, "DD-PBE0": 2.9, "DD-RSH-CAM": 3.64}, "valence edge against a reference at the O atoms, in eV": {"r²SCAN": -10.35, "TASK": -10.89, "HSE06": -11.1, "HISS": -12.16, "DD-PBE0": -11.44, "DD-RSH-CAM": -12.19}, "conduction edge against a reference at the O atoms, in eV": {"r²SCAN": -9.04, "TASK": -8.68, "HSE06": -8.8, "HISS": -8.91, "DD-PBE0": -8.53, "DD-RSH-CAM": -8.55}, "electron's effective mass, in m₀": {"r²SCAN": 0.228, "TASK": 0.277, "HSE06": 0.246}, "optical permittivity ε∞": {"r²SCAN": 4.63, "DD-PBE0": 4.2}, "ions' part of the static permittivity": {"r²SCAN": 14.2}, "density, in g/cm³": {"r²SCAN": 7.05}, "mean In–O bond, in Å": {"r²SCAN": 2.189}, "mean W–O bond, in Å": {"r²SCAN": 1.939}, "mean number of bonds of In": {"r²SCAN": 5.57}, "mean number of bonds of W": {"r²SCAN": 6.0}, "mean number of bonds of O": {"r²SCAN": 3.5}}, "ageing_in_r²SCAN": {"trials": 467, "distinct_lower_forms_found,_summed_over_their_rounds": 1, "lower_forms_taken": 1, "each_cell's_fall_in_energy_eV": [0.08], "like_trials_afterwards_at_random_sites": 24, "falls_of_over_0.04_eV_in_those": []}, "note_on_the_runs": "A run of the ageing, or of its test, holds up to about 50 relaxations, of which only the longest gives the steps and atoms below. A figure in a warning there is one run's.", "run_times": ["anneals by molecular dynamics, and relaxations with a learned potential, and not DFT, 3 runs (156 atoms): 48 to 339 s each on one shared H100.", "r²SCAN relaxation of the atoms and the volume, in our DFT code, 2 runs (156 atoms): 39 to 52 s each on 16 vCPUs (AMD EPYC).", "rough r²SCAN relaxations that age the cell, in our DFT code, 156 runs (155 to 157 atoms): 153 to 1,579 s each on 8 vCPUs (AMD EPYC, Intel Xeon).", "r²SCAN relaxations of the ageing's lower forms, in our DFT code (156 atoms): 47 s on 16 vCPUs (AMD EPYC).", "permittivities by perturbation theory, in r²SCAN and then DD-PBE0, in our DFT code (156 atoms): 79 s on one H100.", "single points in r²SCAN, TASK, HSE06, HISS, DD-PBE0, DD-RSH-CAM, with the search for lower states, in our DFT code (156 atoms): 172 s on one H100.", "effective masses by perturbation theory, in r²SCAN, TASK and HSE06, in our DFT code (156 atoms): 22 s on one H100.", "r²SCAN relaxations that test the cell's ageing, in our DFT code (155 atoms): 2,974 s on 16 vCPUs (Intel Xeon)."]}